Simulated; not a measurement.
{"formula": "RuSi", "space_group": "P2_13", "property": "barrier to an atom's migration", "of": {"atom": "Ru", "mechanism": "vacancy", "path": "the easiest"}, "method": {"name": "HSE06 in a supercell, on paths from nudged elastic bands in the learned potential PET-MAD", "program": "The DFT code, with UPET 0.3.1 and ASE 3.30 for the paths", "known_error": "In our tests on 21 barriers of charged defects in insulators, nearly all of them vacancies, HSE06 missed the measured one by 0.16 eV on average and was too low in 17, where r²SCAN missed by 0.13 eV; none of those defects was neutral; the highest of those barriers is about 2.7 eV."}, "notes": ["The barrier is the least energy, above the lowest form of one isolated vacancy, at which the hops that were found join into an endless path. The energy to make the vacancy, its binding to other defects, and zero-point motion are left out.", "The potential's own values and the size corrections come from structures that the learned potential PET-MAD relaxed and DFT didn't. The potential was trained on r²SCAN.", "Each energy has its own size correction, for the strain between the defect and its periodic copies, which the potential finds in a cell of 256 atoms.", "HSE06 samples the supercell's whole zone with a mesh of 4 k-points.", "For such a defect a potential can be much farther from DFT than for a simple ion in a salt.", "The search follows a limited number of forms and hops, and can miss a lower path.", "Fixed settings of the search for hops, unless a run says otherwise: BFGS relaxes the defect's forms to 0.015 eV/Å or for 150 steps, whichever comes first. A band starts with 5 to 9 images between its ends, and has springs of 1 eV/Å² and the improved tangent. FIRE moves it to 0.3 eV/Å or for 25 steps, and then, with its top image climbing and looser limits for the others, to 0.04 eV/Å or for 80 steps. A band that passes a resting place is split there. A top image that hasn't settled is then moved on its own, by BFGS. A hop is given up if its ends relax to other places, if over 0.12 eV/Å is left on its top image, or if an atom jumps over 2.2 Å between images. In a larger cell BFGS relaxes each form and saddle to 0.01 eV/Å or for 110 steps, with a saddle kept from moving along its band. Any band still running 120 minutes into the search is stopped, and so is any relaxation at 180 minutes.", "Fixed settings of DFT's correction of a hop: it takes up to 10 quasi-Newton steps, which start from the potential's force constants and move no atom over 0.2 Å. They end once the next is predicted to change the energy by under 0.02 eV, or 0.06 after the last that is allowed, and that change is added. A saddle whose first forces reach 0.15 eV/Å (rms) is also tested by a step off it, if any step is left. HSE06 takes its own such steps after the semilocal functional's, from that one's geometry and force constants wherever it has settled the cell.", "The remaining notes are on the crystal's structure and ground state.", "In an intermetallic compound, boride, carbide or silicide of a transition metal, the gap in r²SCAN can be too wide as well as too narrow."], "values": {"barrier_eV": 3.01, "path_crosses_the_crystal": "in all three directions", "hops_calculated_in_DFT": [{"between": "two Ru sites", "length_Å": 2.88, "direction": "along ⟨211⟩", "saddle_above_the_lowest_form_eV": 3.01}], "neighbours_of_the_moving_atom": {"at_the_limiting_saddle": "3 Si at 2.21 to 2.40 Å, 1 more Si at 2.71 Å and 4 Ru at 2.85 to 3.14 Å", "nearest_other_atom_there": "Si at 2.88 Å", "nearest_Si_there_had_they_not_moved": "1.81 to 2.29 Å", "nearest_Si_when_it_is_on_its_lattice_site": "7 at 2.38 to 2.70 Å"}, "size_correction_in_the_barrier_eV": 0.02, "by_the_learned_potential_alone": {"barrier_eV": 2.37, "energies_along_the_limiting_hop_without_size_correction_eV": [0.0, 0.82, 2.12, 2.34, 1.87, 0.83, 0.02], "limiting_hop_bows_by_Å": 0.4}}, "structure": {"cell": {"a": 4.705}, "sites": [["Ru", "4a", 0.1205, 0.1205, 0.1205], ["Si", "4a", 0.4123, 0.4123, 0.4123]], "relaxed_in": "r²SCAN", "starting_structure": "a calculated one from the Materials Project"}, "ground_state": {"method": "r²SCAN", "program": "dft", "energy_above_hull_meV_per_atom": 0, "magnetic_order": "none"}, "notes_on_the_results": {"notes": ["The supercell has 64 atoms and repeats every 9.4 Å, with the crystal's lattice held. The supercell is neutral, but its vacancy may pass charge to the crystal's bands, and a real one may be charged. The lattice is r²SCAN's, and HSE06's own could give another barrier.", "For comparison, r²SCAN by the DFT code puts the limiting saddle 3.14 eV above the same form of the vacancy, with the same correction for the cell's size, where HSE06 has 3.01.", "With the vacancy at rest the supercell has an empty level that doesn't lie clearly above the crystal's valence band, so the vacancy itself may be charged. A band's carriers are described poorly by so few k-points, which can shift the barrier.", "The supercell's net moment is 0.5 μB with the vacancy at rest, and 0.0 at the saddle. Each was started from one pattern of spins, and other states of the spins or orbitals, which weren't searched, could shift the barrier.", "On the vacancy as r²SCAN had relaxed it, HSE06 found forces of 0.12 eV/Å (rms), and took 1 step, which moved atoms by up to 0.04 Å. On the saddle as r²SCAN had relaxed it, HSE06 found forces of 0.22 eV/Å (rms), and took 5 steps, which moved atoms by up to 0.07 Å.", "In the supercell the potential has 2.34 eV for the saddle that limits its own easiest path, and on the same structures, with no atom moved, a second potential, PET-OMat, has 2.77 eV."]}, "run_times": {"this_property": ["HSE06 single point, 10 runs: from 8 s (8 atoms, 5×5×5 k-mesh) to 73 min (63 atoms, 4 k-points, spin-polarised) on 16 vCPUs (AMD EPYC), summing to 4.4 h.", "r²SCAN single point, 3 runs: from 4 s (8 atoms, 5×5×5 k-mesh) to 2.8 min (63 atoms, 4 k-points, spin-polarised) on 4 vCPUs (AMD EPYC), summing to 5.4 min.", "r²SCAN single point, 4 runs (63 atoms, 4 k-points, spin-polarised): 40 to 75 s each on 16 vCPUs, summing to 3.8 min.", "The learned potential PET-MAD, relaxations and nudged elastic bands for a vacancy's hops (63 atoms, at least 1 path, minima and saddles relaxed again with 255 atoms): 1.9 min on 16 vCPUs (AMD EPYC).", "The learned potential PET-MAD, finite-difference Hessian to precondition DFT's steps, 2 runs (63 atoms): 1.8 min each on 4 vCPUs (AMD EPYC).", "Together these used 73 vCPU-hours."]}}